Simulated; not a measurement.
{"molecule": "P(OH)2", "what": "The cross section and rate for the ionisation of dihydroxophosphorus by electrons, with its polarisability, in the gas", "formula": "H2O2P", "ligands": {"OH": "hydroxo"}, "about": "Each species is calculated as one molecule in vacuum, in its lowest form found. Molecules are chosen to fill series, and some have never been made.", "series": ["The ions of M(OH)2, in the gas", "The ions of PX2, in the gas", "The ions of PH₂₋ₙ(OH)ₙ, in the gas", "The ions of P(OH)ₙ, in the gas"], "method": {"structure": "The lowest form found of the neutral, a doublet, from starts that the learned potential OrbMol-v2 proposed. It was relaxed in ωB97X-D3(BJ), in PySCF.", "cross_section": "The binary-encounter-Bethe (BEB) model of Kim and Rudd (Phys. Rev. A 50, 3954), a formula with no fitted constant, on the binding and kinetic energies of Hartree–Fock orbitals from PySCF 2.15.1. Those are in def2-TZVP. The level with the largest share (96%) of the orbital that ωB97X-D3(BJ)'s ion lacks is moved to ωB97M-V's vertical ionisation energy, as is any that lies above that, and the others keep Hartree–Fock's energies, which are often too deep. The rates depend strongly on those levels, so they're rougher than the peak. It's the total over all the ions that a collision gives, but leaves out excitation followed by autoionisation. Orbitals of like energies are listed together. Atoms beyond Ne have that basis uncontracted, and SBKJC core potentials, after Huo and Kim (Chem. Phys. Lett. 319, 576). Ionisation from those cores is left out.", "on_G₀W₀'s_levels": "The same sum, on ωB97X-D3(BJ)'s orbitals in that basis, with their binding energies from PySCF's G₀W₀ (density-fitted, by analytic continuation), and with no level moved. Each estimates a band of the photoelectron spectrum, without spin–orbit coupling, though beyond about 20 eV a real band often breaks up into satellites. Levels that DFT puts deeper than 40 eV only keep DFT's energies, and are marked so. A level's make-up is Löwdin's, in the free atoms' orbitals. Each spin has levels of its own, which only roughly stand for the ion's multiplets.", "dipole_and_polarisability": "ωB97M-V without its VV10 term, in PySCF, with all electrons in x2c-TZVPPall and diffuse functions. The polarisability is the electronic part alone, from the dipole in small static fields."}, "checks_against_measurements": ["On 13 measured peak cross sections of main-group molecules (etchants, CO2 and halides of Si, Ga, Ge and Sn), BEB on Hartree–Fock's levels is off by a mean of 1.54 Å² (20.6%), and it misses the limits that were set beforehand (20% in values, 50% in their differences, and 85% of those with the right sign). Its mean signed error is -9.8%, and its largest is 3.71 Å². Its differences between related molecules are 38% off, and 10 of the 11 that are clearly not zero have the right sign. On those 13, BEB on G₀W₀'s levels is off by 22.7%, and misses the limits too. On 7 more (alcohols, oxides of nitrogen and C2H2), which are too few to judge, the two are off by 12.5% and 20.6%, or 16.1% and 19.5% with a rough value for SiMe4.", "The rates, and the cross sections away from the peak, aren't checked.", "On 240 measured photoelectron bands up to 20 eV, of 50 small closed-shell molecules with no metal (matched in order), G₀W₀ is off by a mean of 0.24 eV (1.6%) and at most 1.0 eV, which passes the limit of 3% that was set beforehand. On 58 measured first bands of closed shells, many with heavy atoms, G₀W₀ is off by a mean of 0.15 eV (1.3%) and at most 0.5 eV, which passes the limit of 3% that was set beforehand. Radicals' aren't checked.", "On 16 measured polarisabilities (of hydrides, halides, three metallocenes and OsO4), ωB97M-V is off by a mean of 0.31 Å³ (3.6%), which passes the limit of 6% that was set beforehand, as do its trends. It had no case like this one, so this counts as unchecked."], "vertical_ionisation_energy_eV": {"ωB97M-V": 7.48, "PBE0-D3(BJ)": 7.73, "r²SCAN-D4": 7.68, "B2GP-PLYP-D3(BJ)": 7.59, "CCSD(T)": 7.58}, "Hartree–Fock_orbitals_[binding_eV,kinetic_eV,electrons]": [[8.5, 29.7, 1, "moved to the ionisation energy"], [11.6, 30.6, 1], [12.8, 38.0, 1], [14.2, 58.5, 1], [14.8, 57.7, 1], [15.3, 60.8, 2], [16.0, 56.2, 1], [16.7, 51.8, 1], [17.0, 51.4, 1], [17.7, 49.0, 1], [19.9, 49.2, 2], [22.1, 40.2, 1], [23.0, 36.6, 1], [36.8, 73.5, 2], [38.0, 65.8, 2], [560.1, 794.4, 4]], "BEB_cross_section_Å²": {"8 eV": 0.0711, "10 eV": 0.354, "12 eV": 0.62, "15 eV": 1.14, "20 eV": 2.34, "30 eV": 4.35, "50 eV": 6.13, "70 eV": 6.64, "100 eV": 6.6, "200 eV": 5.43, "500 eV": 3.28, "1000 eV": 2.01}, "its_peak": {"eV": 82, "Å²": 6.69}, "BEB_rate_coefficient_for_Maxwellian_electrons_m³_per_s": {"kT = 2 eV": {"value": 3.8e-16, "with_the_methods'_highest_and_lowest_ionisation_energies": [3.2e-16, 3.8e-16]}, "kT = 3 eV": {"value": 2e-15, "with_the_methods'_highest_and_lowest_ionisation_energies": [1.8e-15, 2e-15]}, "kT = 5 eV": {"value": 1e-14, "with_the_methods'_highest_and_lowest_ionisation_energies": [9.4e-15, 1e-14]}, "kT = 10 eV": {"value": 4.6e-14, "with_the_methods'_highest_and_lowest_ionisation_energies": [4.5e-14, 4.6e-14]}}, "on_G₀W₀'s_levels": {"G₀W₀_levels_[binding_eV,kinetic_eV,electrons,make-up]": [[7.7, 31.9, 1, "75% P 3p, 22% O 2p"], [11.3, 37.6, 1, "37% O 2p, 31% P 3s"], [12.0, 42.1, 1, "46% O 2p, 26% P 3s"], [12.8, 58.6, 1, "92% O 2p"], [13.4, 59.5, 2, "90% O 2p"], [13.8, 60.7, 1, "86% O 2p"], [14.6, 55.0, 1, "83% O 2p"], [14.9, 51.5, 1, "79% O 2p"], [15.6, 49.9, 1, "65% O 2p"], [16.0, 48.2, 1, "61% O 2p"], [18.6, 50.5, 2, "71% O 2p"], [20.6, 39.7, 1, "58% O 2p, 28% P 3s"], [21.1, 37.6, 1, "53% O 2p, 33% P 3s"], [31.8, 74.2, 2, "74% O 2s"], [32.8, 65.2, 2, "66% O 2s"], [523.6, 793.8, 4, "100% O 1s", "DFT's"]], "BEB_cross_section_Å²": {"8 eV": 0.0375, "10 eV": 0.292, "12 eV": 0.55, "15 eV": 1.23, "20 eV": 2.68, "30 eV": 4.9, "50 eV": 6.85, "70 eV": 7.37, "100 eV": 7.31, "200 eV": 5.98, "500 eV": 3.6, "1000 eV": 2.2}, "its_peak": {"eV": 80, "Å²": 7.42}, "BEB_rate_coefficient_for_Maxwellian_electrons_m³_per_s": {"kT = 2 eV": 3.4e-16, "kT = 3 eV": 2e-15, "kT = 5 eV": 1.1e-14, "kT = 10 eV": 5.1e-14}, "agreement": "Its first level, at 7.69 eV, is 3% above ωB97M-V's vertical ionisation energy. Its peak is 11% above that on Hartree–Fock's levels, and its rate at kT = 3 eV is within 1% of theirs."}, "in_ωB97M-V": {"dipole_moment_D": 2.02, "mean_polarisability_Å³": 5.48}, "atoms_in_ωB97X-D3(BJ)_Å": "P 0.000 0.000 0.000; O -0.899 0.818 -1.121; H -0.381 1.043 -1.901; O -0.970 0.258 1.280; H -1.445 1.096 1.233", "run_times": ["ωB97X-D3(BJ) relaxations of a neutral species, with its vibrations, and its single points in four functionals and with spin–orbit coupling, and its ions at that structure, its Hartree–Fock orbitals and its dipole in small fields, in PySCF (5 atoms): 89 s on 4 vCPUs (AMD EPYC).", "ωB97X-D3(BJ) single points of a neutral and its cation, with the neutral's Hartree–Fock orbitals and G0W0 levels, in PySCF (5 atoms): 30 s on 4 vCPUs (Intel Xeon)."]}